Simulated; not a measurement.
{"formula": "TmNiGa", "space_group": "Pnma", "property": "surface energy and work function", "of": {"face": "(1 0 0)", "termination": "Tm, with Ga at 1.08 Å beneath it as cut"}, "method": {"name": "r²SCAN on a slab", "program": "our DFT code", "known_error": "In our r²SCAN tests, work functions were 0.2 eV too low on average and up to 0.7 (37 faces of 16 crystals), and five elements' mean surface energies within 21% of measurement; compounds' are untested."}, "notes": ["The slab has no spin, so any moment that Ni would take up at the face is left out.", "The surface stress is rough: in our test on one face of a metal, it went from 0.8 to 1.9 N/m with the mesh and the thickness.", "The cut breaks 19.7 Tm–Ga (2.97 to 3.02 Å), 19.7 Tm–Ni (3.04 to 3.24 Å), 13.2 Tm–Tm (3.45 to 3.54 Å) and 6.6 Ni–Ga (2.61 Å) bonds per nm², for the two new faces together.", "The slab is bare and stoichiometric. A learned potential (PET-OMat) chose its cut and starting positions, from which r²SCAN relaxed it. A reconstruction may have been missed, and no other thickness was tried.", "The remaining notes are on the crystal's structure and ground state.", "Tm is calculated as trivalent, with its 4f electrons held in the core, so their moment and levels are left out. Its PAW file is pslibrary's, regenerated with an added f projector that was set by agreement with VASP."], "caution": "The crystal's structure or ground state is in some doubt; see the notes after the results.", "values": {"surface_energy_J_per_m2": 1.6, "work_function_eV": 2.88, "tensile_surface_stress_averaged_over_directions_N_per_m": 1.0, "outer_atoms_move_out_from_slab_middle_A": {"Tm": -0.26}}, "structure": {"cell": {"a": 6.721, "b": 4.226, "c": 7.197}, "sites": [["Tm", "4c", 0.0169, 0.25, 0.1968], ["Ni", "4c", 0.2901, 0.25, 0.9059], ["Ga", "4c", 0.178, 0.25, 0.5783]], "relaxed_in": "r²SCAN", "starting_structure": "a calculated one from the Materials Project", "slab": {"atoms": 24, "thickness_A": 13.4, "surface_cell": {"a": 4.23, "b": 7.2, "gamma": 90.0}}}, "ground_state": {"method": "r²SCAN", "program": "our DFT code", "energy_above_hull_meV_per_atom": 0, "magnetic_order_without_4f_moments": "none"}, "notes_on_the_results": {"notes": ["The remaining notes are on the crystal's structure and ground state.", "Learned potentials relaxed some other structures of this formula and put them higher, and DFT didn't calculate them, so one may still be lower."]}, "run_times": {"this_property": ["The learned potential PET-OMat, first guess at the structure, which DFT may not use (12 atoms): 9 s on 4 vCPUs (Intel Xeon).", "The learned potential PET-OMat, screening and relaxations of candidate slabs, 3 runs (at most 112 atoms): from 59 s (1 face) to 3.5 min (13 faces) on 16 vCPUs, summing to 5.4 min.", "Our DFT code, r²SCAN relaxation in a fixed cell (36 atoms, 36 k-points, cell with vacuum, 7 steps): 6 s on one H100 GPU.", "Our DFT code, r²SCAN single point (36 atoms, 78 k-points, cell with vacuum): 55 s on 16 vCPUs (AMD EPYC).", "Our DFT code, r²SCAN single point, 2 runs (12 atoms): 57 s (1,040 k-points) and 2.0 min (1,092 k-points) on 4 vCPUs (Intel Xeon 6975P-C).", "Our DFT code, r²SCAN relaxation in a fixed cell, 2 runs (24 atoms, 54 k-points, cell with vacuum, 5 steps): 58 s to 2.2 min each on 16 vCPUs (Intel Xeon).", "Our DFT code, r²SCAN single point, 3 runs: from 52 s (12 atoms, 1,170 k-points) to 93 s (24 atoms, 117 k-points, cell with vacuum) on 16 vCPUs (Intel Xeon), summing to 3.6 min.", "Together these used 3.7 vCPU-hours and 6 s of an H100.", "These runs were for 3 cuts of its faces together."]}}